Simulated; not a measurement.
{"formula": "HgInF", "space_group": "P4/nmm", "property": "Bader charges", "method": {"name": "r²SCAN, with Bader's analysis of the density", "program": "our DFT code", "known_error": "In our tests on over 100 crystals, our DFT code's and VASP's mean charges of an element differed by 0.01 e in the median, and by about 0.3 e at most, in perchlorates, where our DFT code's match a calculation with all the electrons."}, "notes": ["A Bader charge is not an oxidation state: in a salt it's usually smaller, and in an alloy it also counts how the atoms share the space.", "Our own script averages the atoms' charges, and gives any maximum of the density on a bond between two like atoms of a non-metal or metalloid to those atoms.", "Electrons between the atoms, as in an electride, count as an atom's unless the density has a maximum there.", "The values leave out spin–orbit coupling."], "values": {"mean_charges_e": {"Hg": -0.13, "In": 0.96, "F": -0.83}, "mean_basin_volumes_Å3": {"Hg": 29.9, "In": 21.8, "F": 13.4}}, "structure": {"origin_choice": 2, "cell": {"a": 3.903, "c": 8.559}, "sites": [["Hg", "2c", 0.25, 0.25, 0.3905], ["In", "2c", 0.25, 0.25, 0.8312], ["F", "2a", 0.75, 0.25, 0]], "relaxed_in": "r²SCAN", "starting_structure": "a calculated one from the Alexandria database"}, "ground_state": {"method": "r²SCAN", "program": "our DFT code", "energy_above_hull_meV_per_atom": 26, "magnetic_order": "none"}, "run_times": {"this_property": ["Our DFT code, r²SCAN single point with Bader charges (6 atoms, 648 k-points): 16 s on 4 vCPUs (Intel Xeon)."]}}